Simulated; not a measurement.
{"formula": "Sb2Te3", "space_group": "R-3m", "property": "a calculation that gave no result", "of": "the electronic and static permittivities, Born charges and optical vibrations at Γ", "method": {"name": "the dielectric response, starting from the crystal as relaxed in B3LYP", "program": "our DFT code", "in_general": "Perturbation theory gives the electronic permittivity and Born charges, without dispersion corrections. Where it can't take the ground state's functional, the crystal is relaxed in another. Harmonic vibrations give the ions' part. Against measurements, r²SCAN's electronic permittivity was typically 5% off (HSE06's 2%), at worst 31% high or 66% low, and the top frequency 3%. Across 120 crystals, r²SCAN's static permittivity was typically 4% off below 20, and 21% above. Our DFT code gives the electrons' response and force constants. A repeat uses VASP. Our own scripts take slopes where VASP gives only forces or Berry phases, impose symmetry and sum rules, find the modes, and apply Gonze and Lee's formulas."}, "notes": ["Its times may leave out other runs that it had begun."], "structure": {"cell": {"a": 4.386, "c": 43.717}, "sites": [["Sb", "6c", 0, 0, 0.3799], ["Te", "3a", 0, 0, 0], ["Te", "6c", 0, 0, 0.2485]], "relaxed_in": "B3LYP", "starting_structure": "a measured one from the Crystallography Open Database"}, "notes_on_the_results": {"notes": ["It was stopped before it finished."]}, "run_times": {"this_calculation": ["Our DFT code, B3LYP DFPT Γ-point phonons with their ground state (5 atoms, 64 k-points): 21 min on 16 vCPUs (AMD EPYC).", "Our DFT code, r²SCAN DFPT Γ-point phonons with their ground state, 2 runs (5 atoms): 63 s (98 k-points) and 75 s (64 k-points) on 16 vCPUs (AMD EPYC).", "Our DFT code, B3LYP single point (5 atoms, 49 k-points): 22 s on 16 vCPUs (AMD EPYC).", "Our DFT code, B3LYP DFPT permittivity and Born charges with their ground state (5 atoms, 49 k-points): 13 min on 16 vCPUs (Intel Xeon).", "Our DFT code, B3LYP DFPT permittivity and Born charges with their ground state, unfinished (5 atoms, 128 k-points): 5.0 h on 16 vCPUs (AMD EPYC).", "Together these used 90 vCPU-hours."]}}